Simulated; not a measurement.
{"formula": "La3Cu2", "space_group": "I4/mmm", "property": "magnetic ground state among collinear orders", "method": {"name": "r²SCAN", "program": "dft", "known_error": "On metals with no moment on V to Ni or in an f shell in our tests, it told rightly whether a magnet has a net moment or is an antiferromagnet in 4 of 7, gave moments to 7 of 18 that have no magnetic order, and made weak magnets' moments several times too large. Its competing phases and elements may have used any of our builds. Put on one zero, their energies agreed within 0.13 meV per atom in nine of ten, but about one magnetic run in fifty ended in another state."}, "notes": ["The moments are spins alone, and a site's is that within a sphere whose radius is about 0.4 of its atom's shortest bond.", "A label such as La2 counts that element's sites, in the structure's order.", "The polarisation is averaged over about 0.1 eV."], "caution": "Some of these results are doubtful; see the notes after them.", "values": {"magnetic_order": "ferromagnetic", "kind_of_order_is_decided_in_this_method": true, "net_moment_μB_per_formula_unit": 0.66, "magnetisation_T": 0.057, "site_moments_μB": {"La2": 0.15}, "spin_polarisation_at_fermi_level_percent": 4, "list_of_orders": [{"order": "parallel spins", "energy_meV_per_magnetic_atom": 0}, {"order": "no moments", "energy_meV_per_magnetic_atom": 15.6}]}, "structure": {"cell": {"a": 3.689, "c": 19.823}, "sites": [["La", "2a", 0, 0, 0], ["La", "4e", 0, 0, 0.1787], ["Cu", "4e", 0, 0, 0.4077]], "relaxed_in": "r²SCAN", "starting_structure": "a calculated one from the Alexandria database"}, "ground_state": {"method": "r²SCAN", "program": "dft", "energy_above_hull_meV_per_atom": 45}, "notes_on_the_results": {"notes": ["By their coarse meshes of k-points, the list's energies can be several meV off.", "DFT often gives a metal weak moments that the real one lacks, so this one's may not be real.", "This is the lowest state found from seven collinear starts. The list's distances and energies, per magnetic atom, are from rougher runs with fewer k-points, on the structure relaxed from parallel spins. With the two compared states relaxed and with the full k-points, the best other state lies 12.9 meV per magnetic atom higher. The atoms that count as magnetic here are 2/3 of the La."]}}